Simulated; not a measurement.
{"formula": "Sb5Se5S2", "space_group": "C2/m", "property": "orbital make-up of the electronic states", "method": {"name": "r²SCAN+rVV10, with Löwdin's projections of the states", "program": "our DFT code", "known_error": "In our tests on 61 crystals, our DFT code and VASP agreed within 0.05 eV on a centre and 1 point on a share nine times in ten, but another choice of orbitals often changes a share by 10 to 60% of itself, and typically moves a centre by 0.1 eV, or by 0.3 for an early metal's d and 0.7 for a metal's p."}, "notes": ["Our DFT code projects the states on free atoms' orbitals, made orthogonal by Löwdin's method, and our own script averages over energy, so counts and shares are approximate.", "A shell's centre is the mean energy of the middle 80% of its filled states, over all its element's atoms, and its marks are the means around their 10% and 90% points. Its count includes its share of the bonds, so a formally empty shell has one too.", "Energies are from the Fermi level, and states are counted down to −17 eV. A shell may have gaps between its marks, so its centre is a mean and needn't be a level. Weight in a distant band can pull a mark far out, and the centre too.", "Densities of states are of both spins, and are converged to about 5%, except beside narrow peaks and in dips. Those at the Fermi level are averaged over about 0.1 eV, so beside a steep edge they take in its tail.", "The rest of the states lies in shells that aren't named, such as most elements' outer s, or in no orbital, as between the atoms.", "These states are calculated without spin–orbit coupling, which would split Sb 5p and Se 4p."], "values": {"filled_shells": {"Sb 5s": {"electrons_per_atom": 1.9, "centre_eV": -9.23, "lower_mark_eV": -13.4, "upper_mark_eV": -2.3}, "Sb 5p": {"electrons_per_atom": 2.5, "centre_eV": null, "lower_mark_eV": null, "upper_mark_eV": -1.9}, "Se 4p": {"electrons_per_atom": 4.5, "centre_eV": -3.55, "lower_mark_eV": -7.0, "upper_mark_eV": -1.6}, "S 3p": {"electrons_per_atom": 4.5, "centre_eV": -4.23, "lower_mark_eV": -7.7, "upper_mark_eV": -2.0}}, "states_at_the_fermi_level_per_eV_per_atom": 0.19, "mean_states_per_eV_per_atom_in_ranges_from_the_fermi_level": {"−1.5 to 0 eV": 0.23, "−0.3 to 0 eV": 0.16, "0 to 0.3 eV": 0.26, "0 to 1.5 eV": 0.51}, "shares_at_the_fermi_level_percent": {"Sb 5p": 69, "Se 4p": 12, "S 3p": 5, "Sb 5s": 2, "the rest": 12}, "states_at_the_fermi_level_per_eV_per_atom_of_its_element": {"Sb 5s": 0.008, "Sb 5p": 0.31, "Se 4p": 0.055, "S 3p": 0.061}}, "structure": {"cell": {"a": 13.271, "b": 4.193, "c": 12.095, "beta": 105.47}, "sites": [["Sb", "2a", 0, 0, 0], ["Sb", "4i", 0.1241, 0, 0.4392], ["Sb", "4i", 0.3394, 0, 0.1678], ["Se", "2d", 0, 0.5, 0.5], ["Se", "4i", 0.2639, 0, 0.6423], ["Se", "4i", 0.3443, 0, 0.948], ["S", "4i", 0.0387, 0, 0.7917]], "relaxed_in": "r²SCAN+rVV10", "starting_structure": "a calculated one from the Alexandria database"}, "ground_state": {"method": "r²SCAN+rVV10", "program": "our DFT code", "energy_above_hull_meV_per_atom": 87, "magnetic_order": "none"}, "notes_on_the_results": {"notes": ["Part of Sb 5p lies far down, among the s bands, which pull its lower mark down to −12.0 eV, and can pull its centre too, which comes out at −5.00 eV, so neither is given as a value.", "Within 1.5 eV of the Fermi level the density of states, per eV and atom and averaged over about 0.1 eV, is highest (0.75) at +1.30 eV. Within 1.5 eV of the Fermi level it is lowest (0.009) at −0.70 eV."]}, "run_times": {"this_property": ["Our DFT code, r²SCAN+rVV10 single point with density of states (12 atoms, 243 k-points, 1,734-point k-mesh for the density of states): 88 s on 16 vCPUs (AMD EPYC)."]}}